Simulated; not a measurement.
{"formula": "BiVO4", "space_group": "I4_1/a", "property": "point defect", "of": {"defect": "V on Bi's site"}, "method": {"name": "DD-RSH-CAM supercell at one k-point, with the atoms held where r²SCAN left them after a search in PBEsol, and corrected for its size", "program": "Our DFT code for the hybrid's energies, with VASP 6.6.1 for the search and the defect's orbitals, our DFT code for the band gap and the permittivities, and pydefect 0.10.1 for the correction", "known_error": "This sort of defect wasn't checked systematically, but donors' levels deeper than 0.1 eV were 0.4 eV from measured ones on average, and anion vacancies' 0.2 eV. Those checks against measurement, and any on this hybrid's levels in the notes, took its energies from VASP, and weren't repeated with our DFT code's, which are used here."}, "notes": ["Charges from +2 to −4 were calculated, in a supercell of 60 atoms whose images lie 10.0 Å apart. There, at one mean-value k-point, away from Γ, VASP relaxed 35 defect structures with PBEsol, and then, with r²SCAN, the best at each charge that the defect held. A relaxation stops, often at its first step in the second functional, once it is predicted to gain under 4 meV more in the first or 8 meV in the second, and that gain is counted. One that runs out of steps may have up to 50 meV left. The size correction (after Kumagai and Oba) uses a static permittivity of 67 to 90 by axis.", "Where V has a partly filled d or f shell, its levels are less sure, since its structures and spins are r²SCAN's, and a hybrid too can misplace such a shell.", "The remaining notes are on the crystal's structure and ground state.", "With spin–orbit coupling a gap in r²SCAN is usually too narrow, so it needn't be nearer the real one than the gap without."], "caution": "Some of these results are doubtful; see the notes after them.", "values": {"host_band_gap_eV": 3.9, "stable_charges": [1, 0, -1], "transition_levels": [{"charges": "+1/0", "above_valence_band_eV": 1.22, "below_conduction_band_eV": 2.68}, {"charges": "0/-1", "above_valence_band_eV": 2.83, "below_conduction_band_eV": 1.07}]}, "structure": {"origin_choice": 2, "cell": {"a": 5.121, "c": 11.621}, "sites": [["Bi", "4a", 0, 0.25, 0.125], ["V", "4b", 0, 0.25, 0.625], ["O", "16f", 0.1391, 0.0011, 0.7037]], "relaxed_in": "r²SCAN", "starting_structure": "a calculated one from the Materials Project"}, "ground_state": {"method": "r²SCAN", "program": "our DFT code", "energy_above_hull_meV_per_atom": 0, "magnetic_order": "none"}, "notes_on_the_results": {"notes": ["VASP then ran DD-RSH-CAM on four of the defect's structures and on the perfect cell, with the atoms held. Those are the states that were stable in r²SCAN or might become so, and the hybrid hasn't tested any other charge. The valence-band top is the perfect cell's highest level, moved by r²SCAN's step from its k-point to the true top, and the gap of 3.9 eV is DD-RSH-CAM's by our DFT code. These values leave out spin–orbit coupling, which narrows the ground state's gap by 0.14 eV. DD-RSH-CAM's share of exact exchange falls from 100% at short range to 16% at long range, which is the inverse of the crystal's electronic permittivity, and is half way between at 0.4 Å. Where a band edge is made of d levels whose shell isn't full, DD-RSH-CAM's gap can be far too wide: by 1 to 3 eV in the monoxides from MnO to NiO (Liu et al., 2020, J. Phys.: Condens. Matter 32, 015502). In our tests it is 0.7 eV too wide in TiO₂, whose shell is empty, and in LiCoO₂, whose cobalt has no moment, it is 6.5 eV where HSE06 gives 4.2. Our DFT code then ran each of VASP's DD-RSH-CAM supercells again, with its own PAW files, starting from VASP's spins, and sought no other spin. The hybrid's energies and forces, the potentials for its size corrections and the perfect cell's levels are all our DFT code's. VASP's runs give only the shapes and heights of the defect's orbitals, which decide whether a state counts, and the atoms' shares of the spin.", "As the Fermi level rises through the gap, the defect's charge goes from +1 to 0, then −1. (+1/0) lies 1.22 eV above the valence-band top and 2.68 eV below the conduction-band bottom. (0/−1) lies 2.83 eV above the valence-band top and 1.07 eV below the conduction-band bottom.", "At a charge of +1, with one unpaired electron and 87% of the atoms' spin on one V, it has 5 O at 1.84 to 2.13 Å, where Bi had 8 O at 2.43 to 2.47 Å, and lies 0.7 Å off the site. At a charge of 0, with two unpaired electrons and 94% of the atoms' spin on one V, it has 5 O at 1.94 to 2.10 Å, where Bi had 8 O at 2.43 to 2.47 Å, and lies 0.6 Å off the site. At a charge of −1, with three unpaired electrons and 85% of the atoms' spin on one V, it has 5 O at 1.99 to 2.23 Å, where Bi had 8 O at 2.43 to 2.47 Å, and lies 0.6 Å off the site.", "At a charge of +2, DD-RSH-CAM leaves a force of 1.9 eV/Å, net of any in the perfect cell, on an atom of a localised state that misses being stable by 0.03 eV, so that state might gain up to some tenths of an eV by relaxing.", "Places off the site weren't searched at a charge of +2, and so small an ion may lie lower at one. Only the nearest neighbours are listed, so longer bonds may be left out.", "The remaining notes are on the crystal's structure and ground state.", "The crystal's relaxation began in space group C2/c with 12 atoms in the primitive cell, and ended within 0.03 Å of the higher symmetry of space group I4_1/a.", "Without spin–orbit coupling, a wide gap in r²SCAN of an oxide of Bi is typically within about 10% of the measured edge of absorption."]}, "run_times": {"this_property": ["Our DFT code, r²SCAN DFPT permittivity and Born charges with their ground state (12 atoms, 96 k-points, further k-points of its own for the field's response): 16 s on 16 vCPUs (AMD EPYC).", "Our DFT code, RPA@r²SCAN dielectric matrix at one q-point with its ground state (12 atoms, 6 k-points, 636 empty bands, 150 eV screening cutoff): 9 s on 16 vCPUs (AMD EPYC).", "Our DFT code, DD-RSH-CAM single point (12 atoms, 75 k-points): 45 s on 16 vCPUs (AMD EPYC).", "Our DFT code, DD-RSH-CAM's screened stand-in single point with band energies (12 atoms, 75 k-points, bands at 7 k-points): 94 s on 16 vCPUs (AMD EPYC).", "Our DFT code, r²SCAN single point, 2 runs (12 atoms): 6 s (75 k-points) and 16 s (256 k-points) on 4 vCPUs (AMD EPYC).", "Our DFT code, r²SCAN single point with band energies (12 atoms, 75 k-points, bands at 125 k-points): 9 s on 16 vCPUs (AMD EPYC).", "Our DFT code, r²SCAN single point with band energies (12 atoms, 128 k-points, bands at 4 k-points): 12 s on 4 vCPUs (AMD EPYC).", "Our DFT code, HSE06 single point with band energies (12 atoms, 75 k-points, bands at 7 k-points): 92 s on 16 vCPUs (AMD EPYC).", "Our DFT code, r²SCAN DFPT Γ-point phonons, permittivity and Born charges with their ground state (12 atoms, 96 k-points, further k-points of its own for the field's response): 28 s on 16 vCPUs (AMD EPYC).", "Our DFT code, r²SCAN DFPT Γ-point phonons with their ground state (12 atoms, 384 k-points): 54 s on 16 vCPUs (AMD EPYC).", "pydefect, finite-size charge corrections, 38 runs: 2 to 4 s each on 4 vCPUs, summing to 96 s.", "Our DFT code, DD-RSH-CAM single point of a supercell, 5 runs (60 atoms, 1 k-point): from 5.8 min to 32 min (spin-polarised) on 4 vCPUs (Intel Xeon), summing to 94 min.", "Its runs, timed or not, include those on the perfect crystal, and the semilocal search for the defect's structures."]}}